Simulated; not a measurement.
{"formula": "Co6Ga5", "space_group": "C2/m", "property": "magnetic ground state among collinear orders", "method": {"name": "r²SCAN", "program": "dft", "known_error": "On metals of V to Ni other than oxides and halides in our tests, it told rightly whether a magnet has a net moment or is an antiferromagnet in 82 of 96, made strong magnets' net moments 14% too large on average, and gave moments to 13 of 22 that have no magnetic order. Its competing phases and elements may have used any of our builds. Put on one zero, their energies agreed within 0.13 meV per atom in nine of ten, but about one magnetic run in fifty ended in another state."}, "notes": ["The moments are spins alone, and a site's is that within a sphere whose radius is about 0.4 of its atom's shortest bond.", "A label such as Co1 counts that element's sites, in the structure's order.", "Moments that are too large can reverse the polarisation's sign, as they do in iron.", "r²SCAN puts the magnetic metals Cr, Fe and Co too low in energy beside many of their compounds, so one that has been made can seem unstable, most of all where that element is among its competing phases.", "In our tests r²SCAN made most magnetic metals' net moments too large, a few by over half. A weak moment can be several times too large, and even a large one may not be real."], "caution": "Some of these results are doubtful; see the notes after them.", "structure": {"cell": {"a": 9.758, "b": 7.954, "c": 7.541, "beta": 109.75}, "sites": [["Co", "4e", 0.25, 0.25, 0], ["Co", "4g", 0, 0.2375, 0], ["Co", "4i", 0.0868, 0, 0.7983], ["Co", "4i", 0.3743, 0, 0.486], ["Co", "8j", 0.2187, 0.2598, 0.3259], ["Ga", "4i", 0.1312, 0, 0.4954], ["Ga", "4i", 0.1658, 0, 0.1448], ["Ga", "4i", 0.3578, 0, 0.8913], ["Ga", "8j", 0.0417, 0.3004, 0.7051]], "relaxed_in": "r²SCAN", "starting_structure": "a guess, made by putting other elements into another crystal's structure, and relaxing or resizing it with learned potentials"}, "values": {"magnetic_order": "ferromagnetic", "kind_of_order_is_decided_in_this_method": true, "net_moment_μB_per_formula_unit": 8.13, "magnetisation_T": 0.69, "site_moments_μB": {"Co1": 1.67, "Co2": 1.49, "Co3": 1.2, "Co4": 1.42, "Co5": 1.59, "Ga1": -0.04, "Ga2": -0.05, "Ga3": -0.04, "Ga4": -0.05}, "spin_polarisation_at_fermi_level_percent": -10, "list_of_orders": [{"order": "parallel spins", "energy_meV_per_magnetic_atom": 0}, {"order": "spins opposed in none of the Co4–Co4 pairs at 2.39 Å, all of the Co1–Co5 pairs at 2.58 Å, none of the Co4–Co5 pairs at 2.61 Å and all of the Co1–Co3 pairs at 2.68 Å", "energy_meV_per_magnetic_atom": 36}, {"order": "spins opposed in none of the Co4–Co4 pairs at 2.39 Å, none of the Co1–Co5 pairs at 2.58 Å, all of the Co4–Co5 pairs at 2.61 Å and none of the Co1–Co3 pairs at 2.68 Å", "energy_meV_per_magnetic_atom": 37}, {"order": "spins opposed in all of the Co4–Co4 pairs at 2.39 Å, none of the Co1–Co5 pairs at 2.58 Å, none of the Co4–Co5 pairs at 2.61 Å and none of the Co1–Co3 pairs at 2.68 Å", "energy_meV_per_magnetic_atom": 63}]}, "ground_state": {"method": "r²SCAN", "program": "dft", "energy_above_hull_meV_per_atom": 47}, "notes_on_the_results": {"notes": ["By their coarse meshes of k-points, the list's energies can be several meV off.", "The polarisation is averaged over about 0.1 eV, and is negative since it favours the minority spin.", "This is the lowest state found from 31 collinear starts. The list's distances and energies, per Co, are from rougher runs with fewer k-points, on the structure relaxed from parallel spins. With the two compared states relaxed and with the full k-points, the best other state lies 23 meV per Co higher. The list leaves out further states, from +45 up."]}}